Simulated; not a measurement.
{"formula": "ScMgHf", "space_group": "P4/nmm", "property": "orbital make-up of the electronic states", "method": {"name": "r²SCAN, with Löwdin's projections of the states", "program": "our DFT code", "known_error": "In our tests on 61 crystals, our DFT code and VASP agreed within 0.05 eV on a centre and 1 point on a share nine times in ten, but another choice of orbitals often changes a share by 10 to 60% of itself, and typically moves a centre by 0.1 eV, or by 0.3 for an early metal's d and 0.7 for a metal's p."}, "notes": ["Our DFT code projects the states on free atoms' orbitals, made orthogonal by Löwdin's method, and our own script averages over energy, so counts and shares are approximate.", "A shell's centre is the mean energy of the middle 80% of its filled states, over all its element's atoms, and its marks are the means around their 10% and 90% points. Its count includes its share of the bonds, so a formally empty shell has one too.", "Energies are from the Fermi level, and states are counted down to −17 eV. A shell may have gaps between its marks, so its centre is a mean and needn't be a level. Weight in a distant band can pull a mark far out, and the centre too.", "Densities of states are of both spins, and are converged to about 5%, except beside narrow peaks and in dips. Those at the Fermi level are averaged over about 0.1 eV, so beside a steep edge they take in its tail.", "The rest of the states lies in shells that aren't named, such as most elements' outer s, or in no orbital, as between the atoms. Most metals' empty p shells aren't projected on, so their neighbours' counts and shares take in part of that weight.", "The d shell of Sc is wide enough to take in part of the neighbours' states, so its weight in the filled states and at the Fermi level can be too high.", "These states are calculated without spin–orbit coupling, which would split Hf 5d."], "structure": {"origin_choice": 2, "cell": {"a": 3.207, "c": 13.391}, "sites": [["Sc", "2c", 0.25, 0.25, 0.2462], ["Mg", "2c", 0.25, 0.25, 0.5799], ["Hf", "2c", 0.25, 0.25, 0.9164]], "relaxed_in": "r²SCAN", "starting_structure": "a calculated one from the Alexandria database"}, "values": {"filled_shells": {"Sc 3d": {"electrons_per_atom": 2.0, "centre_eV": -0.97, "lower_mark_eV": -2.5, "upper_mark_eV": -0.2}, "Hf 5d": {"electrons_per_atom": 3.1, "centre_eV": -1.34, "lower_mark_eV": -2.9, "upper_mark_eV": -0.3}}, "states_at_the_fermi_level_per_eV_per_atom": 0.71, "mean_states_per_eV_per_atom_in_ranges_from_the_fermi_level": {"−1.5 to 0 eV": 0.99, "−0.3 to 0 eV": 1.09, "0 to 0.3 eV": 0.75, "0 to 1.5 eV": 0.92}, "shares_at_the_fermi_level_percent": {"Hf 5d": 38, "Sc 3d": 37, "the rest": 25}, "states_at_the_fermi_level_per_eV_per_atom_of_its_element": {"Sc 3d": 0.79, "Hf 5d": 0.81}}, "ground_state": {"method": "r²SCAN", "program": "our DFT code", "energy_above_hull_meV_per_atom": 15, "magnetic_order": "none"}, "notes_on_the_results": {"notes": ["Within 1.5 eV of the Fermi level the density of states, per eV and atom and averaged over about 0.1 eV, is highest (1.29) at −0.25 eV. Within 1.5 eV of the Fermi level it is lowest (0.69) at +0.10 eV."]}, "run_times": {"this_property": ["Our DFT code, r²SCAN single point with density of states (6 atoms, 363 k-points, 2,000-point k-mesh for the density of states): 35 s on 4 vCPUs (AMD EPYC)."]}}